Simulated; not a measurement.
{"title": "On ScF₃(100) at its fivefold site, one Sc atom takes 2 NH₂ in exchange for the surface's halide", "sort": "ligand exchange", "process": "A model of a step in thermal atomic layer etching. Materials and reagents are varied systematically, so this pair needn't be a known or workable etch.", "surface": "ScF₃(100) at its fivefold site. The reacting atom is one of the top Sc atoms, chosen for its low coordination. It starts with 5 F as neighbours, of which no F is terminal.", "notation": "Each energy is that of its equation's right side less the left, so it's negative where energy is released. What isn't in square brackets is a gas.", "series": [{"series": "On fluorides and fluorinated surfaces, a metal atom takes 2 NH₂ in exchange for the surface's halide", "what_changes": "the surface", "here": "ScF₃(100) at its fivefold site"}, {"series": "On ScF₃(100) at its fivefold site, one Sc atom takes 2 of an anionic ligand in exchange for the surface's halide", "what_changes": "the ligand", "here": "NH₂"}, {"series": "On ScF₃(100) at its fivefold site, one Sc atom takes one NH₂ after another", "what_changes": "their number", "here": 2}], "method": {"slab": "The slab was cut from the crystal, at r²SCAN+rVV10's lattice, as a stoichiometric and nonpolar one whose ending the learned potential PET-MAD chose. Both its sides were relaxed in r²SCAN+rVV10 before its lowest atoms were held. For this record DFT relaxed all but the 35 held atoms of the slab's 120 (Sc₃₀F₉₀), in a periodic cell of 12.72 by 12.72 Å at 90° (1.62 nm²) that is 32.5 Å high.", "dft": "Plane-wave PAW DFT in our DFT code, with a cutoff of 570 eV (around which the plane waves fade out), the Γ point alone, Gaussian smearing of 0.02 eV and a dipole correction. Each gas is one molecule in a box, at the same cutoff. Structures were converged on r²SCAN+rVV10's own forces, to 0.03 eV/Å unless a doubt says otherwise, by our optimiser, in which a learned potential only chooses the next point. Each energy is then a single point with a search for lower electronic states, magnetic ones included. The values in HSE06-D3(BJ), rev-vdW-DF2, RPBE and ωB97M-V are such single points on r²SCAN+rVV10's structures, and not those methods' own minima or saddles. RPBE has no dispersion term, so can put a state that dispersion binds, as it does a large adsorbed molecule, far too high.", "search": "Each changed surface was searched with the potential PET-MAD-S 1.6, learned from r²SCAN without spin, with D3(BJ) added, in 144 to 528 relaxations from random starts, short hot dynamics, ligands placed anew and hops of anions. Only forms in which every ligand is whole and bonded to the reacting atom, and no other metal atom has moved by over 1.6 Å, were counted. Those counts include a deeper search, from new starts and with more moves of anions, for the surface with 2 NH₂ on its Sc atom and 2 F fewer and the surface without its Sc atom and 3 F. The vacancy was also searched without the limit on moves. More starts were then made from these states' forms and their relatives' (with other ligands, or more or fewer, on this slab or a like one), and most were first relaxed and ranked with a second learned potential. Such a start led DFT to the given form of [the surface without its Sc atom and 3 F] and [the surface without its Sc atom and 3 F, with its other metal atoms free to change sites]. This record's counts and times leave out that ranking, and the starts that weren't kept. Molecules' shapes and spins were searched with the learned potential OrbMol-v2. DFT relaxed the lowest one or few of each, and its own lowest is given. A lower form may exist.", "crystal": "The bulk crystal is ScF₃ in the space group Pm-3m, relaxed in r²SCAN+rVV10, with a 5×5×5 mesh of k-points."}, "known_errors": ["This sort missed our check against the temperatures at which chlorosilanes and TiCl₄ begin to etch fluoride powders, which tests only an order. Over 17 cases, the energy of an atom's whole removal from one flat face in r²SCAN+rVV10 put 28 of 38 like pairs (74%) in the measured order, where the mark was 75% and chance gives 50%. Those cases rest on seven slabs, and no other ligand or sort of surface was tested.", "A search with twice the effort and another seed led DFT to a form of one of the changed surfaces over 0.1 eV lower in 11 of 46 repeated cases (by up to 1.33 eV). Those repeats were made without any deeper search. On halides, slabs with 1.5 to 2.1 times the atoms changed 12 cases' energies by 0.076 eV on average (2.1% of their mean size), and by at most 0.22. VASP, on the same structures and where it found the same total moments, changed 26 cases' energies by 0.035 eV on average (1.3% of their mean size), and by at most 0.18. A finer k-mesh changed 24 cases' energies by 0.007 eV on average (0.2% of their mean size), and by at most 0.08.", "With two or more ligands on the atom, one search alone can miss a far lower form. ", "Molecules and crystals passed our check of the changes between like cases, against measured or tabulated enthalpies, which include the vibrations that these energies lack. r²SCAN+rVV10's mean errors, with their shares of the enthalpies' mean size, were 0.17 eV (5%) for 19 sublimations of halides, 0.10 eV (9%) for 13 gaseous dimers and adducts, 0.31 eV (33%) for 9 gas reactions that each exchange two to four F for Cl (half of it from InF₃ alone) and 0.33 eV (35%) for 4 reactions that form gaseous acetylacetonates. In the first two groups its values mostly lie above the enthalpies. On r²SCAN+rVV10's structures the four shares were 4, 8, 50 and 52% in HSE06-D3(BJ); 11, 10, 39 and 46% in rev-vdW-DF2; 43, 42, 41 and 53% in RPBE; 4, 5, 35 and 24% in ωB97M-V.", "Energies are electronic ones, extrapolated to no smearing, with no zero-point, thermal or entropy terms and no spin–orbit coupling. They hold for this slab and coverage, and the slab's size wasn't varied for this case.", "These are differences between minima. No barrier was calculated, nor any decomposition of the ligands, and each gas is the one written molecule, though some would condense or form larger ones."], "doubts": ["Some of these results are doubtful; see the notes after them."], "values": [{"quantity": "energy to take up the last ligand from its acid", "definition": "[the surface with 1 NH₂ on its Sc atom and 1 F fewer] + NH₃ → [the surface with 2 NH₂ on its Sc atom and 2 F fewer] + HF", "eV": {"r²SCAN+rVV10": 1.25, "HSE06-D3(BJ)": 1.17, "rev-vdW-DF2": 1.22, "RPBE": 1.36, "ωB97M-V": 1.22}, "agreement": "The 4 methods with dispersion agree on the sign, and span 0.08 eV, or 6% of r²SCAN+rVV10's value. RPBE, without dispersion, has the same sign as r²SCAN+rVV10."}, {"quantity": "energy for the atom to leave with its ligands", "definition": "[the surface with 2 NH₂ on its Sc atom and 2 F fewer] → [the surface without its Sc atom and 3 F] + ScF(NH₂)₂", "eV": {"r²SCAN+rVV10": 5.46, "HSE06-D3(BJ)": 5.89, "rev-vdW-DF2": 5.14, "RPBE": 4.64, "ωB97M-V": 5.55}, "agreement": "The 4 methods with dispersion agree on the sign, and span 0.75 eV, or 14% of r²SCAN+rVV10's value. RPBE, without dispersion, has the same sign as r²SCAN+rVV10."}, {"quantity": "energy for the atom to leave as its plain halide", "definition": "[the starting surface] → [the surface without its Sc atom and 3 F] + ScF₃", "eV": {"r²SCAN+rVV10": 5.04, "HSE06-D3(BJ)": 5.53, "rev-vdW-DF2": 4.78, "RPBE": 4.57, "ωB97M-V": 5.09}, "agreement": "The 4 methods with dispersion agree on the sign, and span 0.75 eV, or 15% of r²SCAN+rVV10's value. RPBE, without dispersion, has the same sign as r²SCAN+rVV10."}, {"quantity": "energy of the whole removal from this site", "definition": "[the starting surface] + 2 NH₃ → [the surface without its Sc atom and 3 F] + ScF(NH₂)₂ + 2 HF", "eV": {"r²SCAN+rVV10": 7.73, "HSE06-D3(BJ)": 8.08, "rev-vdW-DF2": 7.38, "RPBE": 7.21, "ωB97M-V": 7.69}, "agreement": "The 4 methods with dispersion agree on the sign, and span 0.70 eV, or 9% of r²SCAN+rVV10's value. RPBE, without dispersion, has the same sign as r²SCAN+rVV10."}, {"quantity": "energy of the vacancy's healing", "definition": "[the surface without its Sc atom and 3 F] → [the surface without its Sc atom and 3 F, with its other metal atoms free to change sites]", "eV": {"r²SCAN+rVV10": -0.47, "HSE06-D3(BJ)": -0.46, "rev-vdW-DF2": -0.44, "ωB97M-V": -0.5}}, {"quantity": "energy of the whole removal from the bulk crystal", "definition": "[one Sc atom's share of the bulk crystal] + 2 NH₃ → ScF(NH₂)₂ + 2 HF", "eV": {"r²SCAN+rVV10": 6.45, "HSE06-D3(BJ)": 6.25, "rev-vdW-DF2": 5.87, "RPBE": 5.12, "ωB97M-V": 6.39}, "agreement": "The 4 methods with dispersion agree on the sign, and span 0.58 eV, or 9% of r²SCAN+rVV10's value. RPBE, without dispersion, has the same sign as r²SCAN+rVV10."}], "notes": ["The energies of leaving and removal are to the vacancy at the atom's own site. Adding the energy of healing gives them once its neighbours have moved. The healed form includes a wider rearrangement of the slab."], "states": {"about": "All of these are r²SCAN+rVV10's, unless a key names another method. An atom's number is its place in the cell, and a bonded neighbour is any atom within about 1.3 times the sum of the covalent radii. A slab's gap and edges are those of the whole thin slab at its k-points, surface states and underside included, so they aren't the material's own. Where a molecule has no bound empty level, its LUMO is a state of its box. The dipole is the whole cell's, and is positive where its positive end is on top. Numbers differ from state to state. Positions are those of the reacting atom, its ligands and their bonded neighbours, or of the atoms around a vacancy, with the vacuum along +z.", "each": [{"state": "the starting surface", "formula": "Sc₃₀F₉₀", "bonded_neighbours_Å": {"Sc23": "F70 1.92, F97 1.98, F98 1.99, F99 1.99, F92 1.99"}, "bonds_that_tie_it_to_the_surface_Å": {"Sc23": [1.92, 1.98, 1.99, 1.99, 1.99]}, "bader_charges_e": {"Sc23": 2.27}, "gap_eV": {"r²SCAN+rVV10": 5.96, "HSE06-D3(BJ)": 7.66}, "band_edges_from_the_vacuum_eV": {"r²SCAN+rVV10": {"highest_filled": -10.08, "lowest_empty": -4.12}, "HSE06-D3(BJ)": {"highest_filled": -11.18, "lowest_empty": -3.52}}, "dipole_e_Å": 0.01, "positions_Å": "Sc23 8.91 1.27 15.91; F70 8.82 1.41 13.99; F92 10.78 0.63 16.08; F97 9.55 3.12 16.28; F98 7.06 1.87 16.30; F99 8.31 -0.61 16.11"}, {"state": "the surface with 1 NH₂ on its Sc atom and 1 F fewer", "formula": "Sc₃₀NH₂F₈₉", "other_starts_relaxed_by_dft_lie_higher_by_eV": [0.2, 0.23, 0.25], "bonded_neighbours_Å": {"Sc23": "F97 2.01, F99 2.01, F70 2.01, F98 2.09, F92 2.10, N120 2.28"}, "bonds_that_tie_it_to_the_surface_Å": {"Sc23": [2.01, 2.01, 2.01, 2.09, 2.1]}, "ligands'_bonds_to_metal_atoms_Å": ["NH₂: N120–Sc23 2.28, N120–Sc30 2.21"], "rise_from_its_starting_place_Å": -0.02, "bader_charges_e": {"Sc23": 2.25, "N120": -1.35, "sum over the ligands": -0.62}, "gap_eV": {"r²SCAN+rVV10": 4.59, "HSE06-D3(BJ)": 6.02}, "dipole_e_Å": 0.54}, {"state": "the surface with 2 NH₂ on its Sc atom and 2 F fewer", "formula": "Sc₃₀N₂H₄F₈₈", "other_starts_relaxed_by_dft_lie_higher_by_eV": [0.06, 0.17, 0.22], "bonded_neighbours_Å": {"Sc23": "F70 2.02, F97 2.02, F98 2.02, F92 2.14, N122 2.22, N119 2.28"}, "bonds_that_tie_it_to_the_surface_Å": {"Sc23": [2.02, 2.02, 2.02, 2.14]}, "ligands'_bonds_to_metal_atoms_Å": ["NH₂: N119–Sc23 2.28, N119–Sc30 2.20", "NH₂: N122–Sc23 2.22, N122–Sc26 2.26"], "rise_from_its_starting_place_Å": -0.02, "bader_charges_e": {"Sc23": 2.21, "N119": -1.36, "N122": -1.34, "sum over the ligands": -1.26}, "gap_eV": {"r²SCAN+rVV10": 4.5, "HSE06-D3(BJ)": 5.92}, "band_edges_from_the_vacuum_eV": {"r²SCAN+rVV10": {"highest_filled": -7.9, "lowest_empty": -3.4}, "HSE06-D3(BJ)": {"highest_filled": -8.68, "lowest_empty": -2.76}}, "dipole_e_Å": 0.66, "positions_Å": "Sc23 9.27 1.15 15.88; Sc26 5.26 2.51 16.37; Sc30 12.54 0.08 16.02; F70 8.69 1.45 13.97; F92 11.07 0.67 14.81; F97 9.80 3.09 16.09; F98 8.53 -0.73 15.85; N119 10.89 0.58 17.38; H120 11.07 1.37 18.00; H121 10.59 -0.18 17.99; N122 7.34 1.74 16.81; H123 7.08 0.93 17.38; H124 7.59 2.44 17.51"}, {"state": "NH₃", "formula": "NH₃", "bonded_neighbours_Å": {"H1": "N2 1.01"}, "bader_charges_e": {"H1": 0.35, "N2": -1.05}}, {"state": "HF", "formula": "HF", "bonded_neighbours_Å": {"H1": "F2 0.92"}, "bader_charges_e": {"H1": 0.72, "F2": -0.72}}, {"state": "the surface without its Sc atom and 3 F", "formula": "Sc₂₉F₈₇", "other_starts_relaxed_by_dft_lie_higher_by_eV": [0.4, 0.5, 0.62, 0.79], "bonded_neighbours_Å": {"Sc13": "F39 1.91, F69 2.00, F68 2.00, F70 2.00, F61 2.01", "Sc25": "F100 1.99, F109 2.03, F77 2.04, F90 2.04, F99 2.08, F101 2.21", "Sc23": "F97 2.00, F108 2.01, F95 2.02, F71 2.03, F92 2.11, F96 2.16", "Sc24": "F74 1.98, F98 2.00, F94 2.00, F108 2.13, F97 2.13, F99 2.14", "Sc28": "F86 2.00, F105 2.01, F106 2.03, F89 2.04, F109 2.11, F100 2.14", "F95": "Sc23 2.02, Sc22 2.11", "F90": "Sc25 2.04, Sc29 2.09"}, "gap_eV": {"r²SCAN+rVV10": 5.6, "HSE06-D3(BJ)": 7.32}, "dipole_e_Å": 0.18, "positions_Å": "Sc13 8.92 1.25 11.89; Sc23 7.74 -3.77 15.88; Sc24 6.18 -6.68 15.83; Sc25 3.96 2.60 15.89; Sc28 1.01 4.07 15.81; F90 2.55 1.25 15.30; F95 9.05 -5.18 15.27"}, {"state": "ScF(NH₂)₂", "formula": "ScN₂H₄F", "bonded_neighbours_Å": {"Sc1": "F2 1.86, N6 1.99, N3 1.99"}, "bader_charges_e": {"Sc1": 2.04, "F2": -0.74, "N3": -1.36, "N6": -1.36}, "homo_lumo_gap_eV": {"r²SCAN+rVV10": 4.0, "HSE06-D3(BJ)": 4.83}, "positions_Å": "Sc1 8.60 7.70 8.88; F2 8.92 7.02 10.58; N3 7.03 8.87 8.53; H4 6.33 9.17 9.20; H5 6.79 9.29 7.64; N6 9.83 7.27 7.37; H7 10.66 6.69 7.41; H8 9.74 7.59 6.42"}, {"state": "ScF₃", "formula": "ScF₃", "bonded_neighbours_Å": {"Sc1": "F3 1.84, F4 1.84, F2 1.84"}, "bader_charges_e": {"Sc1": 2.16, "F4": -0.72}}, {"state": "the surface without its Sc atom and 3 F, with its other metal atoms free to change sites", "formula": "Sc₂₉F₈₇", "other_starts_relaxed_by_dft_lie_higher_by_eV": [0.77, 0.79, 0.99, 1.0, 1.0, 1.1, 1.26], "bonded_neighbours_Å": {"Sc29": "F69 1.92, F96 1.96, F97 2.02, F91 2.02, F95 2.12", "F95": "Sc22 2.11, Sc29 2.12", "F69": "Sc29 1.92, Sc13 2.10", "F97": "Sc29 2.02, Sc23 2.17", "F96": "Sc29 1.96, Sc25 2.12", "F91": "Sc29 2.02, Sc26 2.12", "Sc26": "F81 1.95, F103 2.03, F104 2.04, F98 2.08, F109 2.09, F91 2.12", "Sc21": "F63 1.96, F105 2.04, F93 2.07, F107 2.10, F108 2.10, F92 2.10"}, "gap_eV": {"r²SCAN+rVV10": 5.53, "HSE06-D3(BJ)": 7.13}, "dipole_e_Å": 1.14}]}, "notes_on_the_results": {"doubts": ["In the surface without its Sc atom and 3 F, 3 atoms that lay over 6 Å from the site have moved by over 0.9 Å, so its energy includes a wider rearrangement, and may depend on the cell.", "Against the bulk crystal the vacancy costs 1.28 eV in r²SCAN+rVV10 but 1.83 in HSE06-D3(BJ), so its form may be peculiar to the former."]}, "run_times": ["r²SCAN+rVV10 relaxation in our DFT code, with the learned potential PET-MAD choosing the steps, 23 runs (116 to 124 atoms): 44 to 298 s each on 16 vCPUs (AMD EPYC, AMD EPYC 9755, Intel Xeon).", "r²SCAN+rVV10 single point in our DFT code, with a search for lower electronic states, 23 runs (116 to 124 atoms): 87 to 468 s each on 16 vCPUs (AMD EPYC, AMD EPYC 9755, Intel Xeon).", "search for low forms with the learned potential PET-MAD and D3(BJ), 5 runs (116 to 124 atoms): 1,024 to 2,608 s each on 16 vCPUs (AMD EPYC, Intel Xeon).", "search for low forms with the learned potential PET-MAD and D3(BJ), 3 runs (116 to 120 atoms): 1,536 to 3,007 s each on 32 vCPUs (AMD EPYC).", "rev-vdW-DF2 single point in our DFT code, with a search for lower electronic states, 5 runs (116 to 124 atoms): 55 to 153 s each on 16 vCPUs (AMD EPYC, AMD EPYC 9755, Intel Xeon).", "RPBE single point in our DFT code, with a search for lower electronic states, 5 runs (116 to 124 atoms): 38 to 184 s each on 16 vCPUs (AMD EPYC, AMD EPYC 9755, Intel Xeon).", "HSE06-D3(BJ) single point in our DFT code, with a search for lower electronic states, 5 runs (116 to 124 atoms): 18 to 24 s each on one H100.", "ωB97M-V single point in our DFT code, with a search for lower electronic states (120 atoms): 54 s on one H200.", "ωB97M-V single point in our DFT code, with a search for lower electronic states, 4 runs (116 to 124 atoms): 52 to 62 s each on one H100.", "search for a molecule's low forms with the learned potential OrbMol-v2, 4 runs (2 to 8 atoms): 13 to 20 s each on 8 vCPUs (AMD EPYC).", "r²SCAN+rVV10 relaxation of a molecule in our DFT code, with the learned potential OrbMol-v2 choosing the steps, 4 runs (2 to 8 atoms): 12 to 42 s each on 16 vCPUs (AMD EPYC, Intel Xeon).", "r²SCAN+rVV10 single point of a molecule in our DFT code, with a search for lower electronic states, 4 runs (2 to 8 atoms): 32 to 81 s each on 8 vCPUs (AMD EPYC, Intel Xeon).", "rev-vdW-DF2 single point of a molecule in our DFT code, with a search for lower electronic states, 4 runs (2 to 8 atoms): 18 to 50 s each on 8 vCPUs (AMD EPYC, Intel Xeon).", "RPBE single point of a molecule in our DFT code, with a search for lower electronic states, 4 runs (2 to 8 atoms): 9 to 29 s each on 8 vCPUs (AMD EPYC, AMD EPYC 9755, Intel Xeon).", "HSE06-D3(BJ) single point of a molecule in our DFT code, with a search for lower electronic states, 3 runs (2 to 4 atoms): 19 to 54 s each on 8 vCPUs (AMD EPYC, Intel Xeon).", "ωB97M-V single point of a molecule in our DFT code, with a search for lower electronic states, 3 runs (2 to 4 atoms): 60 to 191 s each on 8 vCPUs (AMD EPYC, Intel Xeon).", "HSE06-D3(BJ) single point of a molecule in our DFT code, with a search for lower electronic states (8 atoms): 9 s on one H100.", "ωB97M-V single point of a molecule in our DFT code, with a search for lower electronic states (8 atoms): 17 s on one H100.", "r²SCAN+rVV10 single point of the bulk crystal in our DFT code, with a search for lower electronic states (4 atoms): 5 s on 16 vCPUs (AMD EPYC).", "rev-vdW-DF2 single point of the bulk crystal in our DFT code, with a search for lower electronic states (4 atoms): 4 s on 16 vCPUs (AMD EPYC).", "RPBE single point of the bulk crystal in our DFT code, with a search for lower electronic states (4 atoms): 5 s on 16 vCPUs (AMD EPYC).", "HSE06-D3(BJ) single point of the bulk crystal in our DFT code, with a search for lower electronic states (4 atoms): 13 s on one H200.", "ωB97M-V single point of the bulk crystal in our DFT code, with a search for lower electronic states (4 atoms): 16 s on one H200."]}